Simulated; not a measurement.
{"material": "PdSi on ZnO(0001)", "family": "contacts to zinc oxide and gallium oxide", "design": {"semiconductor": "ZnO", "face": "(0001)", "contact": "PdSi"}, "name": "PdSi on ZnO(0001)", "semiconductor": "ZnO", "semiconductor_face": "(0001)", "contact": "PdSi", "contact_structure": "MnP type", "contact_space_group": "Pnma", "spin": "none, so any magnetic order is left out", "terminating_element": null, "segregated_element": null, "method": "Periodic cells of alternating semiconductor and contact, each with two interfaces and its own orientation of the contact, which takes the strain. The learned potential PET-MAD chose each cell's endings and arrangement. Our DFT code then relaxed all but the semiconductor's middle in r²SCAN (PAW, 480 eV). A barrier joins r²SCAN's Fermi level to the bulk's HSE06 band edges through the electrostatic potential in that middle, with spin–orbit coupling in the valence edge. It is the named face's, and the interface energy is the mean of that face's and the opposite one's. The interface energy is against the bulk semiconductor and the strained contact, whose strain energy is the learned potential's, at the chemical potentials given, which are in the middle of any range that is left free, and against the pure element for any added atoms. That with no reservoir has each cell at the potentials that favour it least, of those that the two crystals allow. A relaxation has settled once its forces are under 0.12 eV/Å and the next step promises under 0.03 eV, or once they are under 0.35 eV/Å and two steps have gained under 0.03 eV.", "check_against_measurements": {"summary": "This method failed its comparison with measurements on such contacts. Against published electron barriers of 28 contacts on ZnO and β-Ga₂O₃, it was 0.57 eV off (root mean square), and 0.28 eV too low on average. The difference between two contacts was 0.75 eV off, which is worse than the 0.25 eV of predicting none, as it makes barriers vary with the metal far more than measured ones do. Compounds and interface energies are unchecked. That comparison came before the search was made to favour stoichiometric faces, and a rerun of most of its cases was still worse than predicting none. The calculated gaps of ZnO and β-Ga₂O₃ are only 2.50 and 4.19 eV, against a measured 3.35 (as quoted in Allen's thesis, University of Canterbury, 2008) and 4.88 (as quoted by Mock et al., Physical Review B 96, 245205, 2017), so hole barriers are probably too low. So these values are this method's, and aren't known to be a real contact's.", "properties": {}}, "notes": ["on this polar face the barrier is rough, as the potential's slope in the semiconductor's middle is followed in a straight line to the face", "every interface is clean and at 0 K; the search lets the outer 3 to 4 Å of each crystal mix, which for a reactive metal can take up most or all of the contact, as that may be only 11 Å thick", "the search is short and can miss the lowest arrangement, and the barriers have no image lowering or band bending", "the k-mesh is shifted to leave out the zone's centre, so states at a band's very edge aren't sampled; a negative barrier means that the Fermi level lies in the band, and its size is rough", "VASP supplied the band edges' small steps from the k-mesh to the true extrema, and the spin–orbit shift", "in choosing the cells, any more or less O than a stoichiometric face has was priced at whichever end of the semiconductor's range of chemical potentials favours it least", "the search could add or remove outer atoms, so the element that meets the contact needn't be the one that usually ends this face"], "caution": "Some of these results are doubtful; see the notes after them.", "electron_barrier_eV": -0.02, "hole_barrier_eV": 2.52, "hse06_band_gap_eV": 2.5, "interface_energy_J_per_m2": -0.41, "interface_energy_with_no_reservoir_J_per_m2": 0.61, "values_are": "means over the cells", "cells_without_a_result": 0, "barrier_standard_error_eV": 0.19, "barrier_standard_error_is": "from the 0.27 eV by which such a contact's cells usually scatter", "chemical_potentials_against_the_elements_eV": {"Zn": -1.64, "O": -1.64, "Pd": -0.51, "Si": -0.51}, "cells": [{"contact_face": "(001)", "contact_strains_percent": [0.5, -6.2], "area_angstrom2": 36.3, "formula": "O36Pd16Si18Zn31", "electron_barrier_eV": -0.01, "hole_barrier_eV": 2.51, "interface_energy_J_per_m2": -1.46, "rough_electron_barrier_at_the_opposite_face_eV": -0.71, "depth_of_the_deepest_atom_whose_bonding_differs_from_the_bulks_angstrom": 5.0, "k_mesh": [6, 6, 1], "largest_force_eV_per_angstrom": 0.078, "relaxation_settled": true, "thickest_mixed_layer_angstrom": 0.8, "contact_atoms": 34, "contact_atoms_over_3.6_angstrom_from_the_semiconductors": 20, "structure_from_the_learned_potential": {"lattice_angstrom": [[6.478, 0.0, 0.0], [-3.239, 5.61, 0.0], [-1.828, 1.371, 35.871]], "species": ["Si", "Si", "Si", "Si", "Pd", "Pd", "Pd", "Pd", "Si", "Si", "O", "O", "O", "O", "Zn", "Zn", "Zn", "O", "O", "O", "O", "Zn", "Zn", "Zn", "Zn", "O", "O", "O", "O", "Zn", "Zn", "Zn", "Zn", "O", "O", "O", "O", "Zn", "Zn", "Zn", "Zn", "O", "O", "O", "O", "Zn", "Zn", "Zn", "Zn", "O", "O", "O", "O", "Zn", "Zn", "Zn", "Zn", "O", "O", "O", "O", "Zn", "Zn", "Zn", "Zn", "Zn", "O", "O", "O", "Zn", "Zn", "Zn", "O", "O", "O", "Si", "O", "O", "Si", "Si", "Si", "Pd", "Pd", "Pd", "Pd", "Si", "Si", "Si", "Si", "Pd", "Pd", "Pd", "Pd", "Si", "Si", "Si", "Si", "Pd", "Pd", "Pd", "Pd"], "cartesian_positions_angstrom": [[2.882, 3.582, -15.11], [4.541, 0.707, -15.096], [0.312, 3.921, -14.152], [1.976, 1.139, -14.364], [-0.283, 1.579, -13.62], [-2.016, 4.574, -13.627], [3.638, 0.404, -12.886], [2.172, 2.955, -12.898], [4.565, 2.635, -12.321], [1.636, 4.68, -9.901], [4.899, 2.828, -10.634], [0.266, 5.441, -10.396], [1.608, 3.114, -10.396], [2.995, 5.466, -10.364], [-1.619, 4.747, -10.176], [0.064, 1.83, -10.176], [3.174, 1.83, -10.191], [-1.614, 4.675, -8.182], [0.006, 1.87, -8.18], [3.239, 1.867, -8.208], [1.618, 4.672, -8.221], [3.302, 5.642, -7.491], [1.625, 2.735, -7.491], [-0.055, 5.645, -7.491], [-1.618, 2.802, -7.534], [-0.003, -0.0, -5.555], [4.857, 2.806, -5.571], [0.002, 5.611, -5.556], [1.62, 2.809, -5.556], [1.618, 4.675, -4.882], [3.246, 1.875, -4.883], [-1.62, 4.665, -4.885], [-0.009, 1.875, -4.885], [1.619, 4.675, -2.929], [3.239, 1.87, -2.929], [-1.619, 4.675, -2.929], [0.0, 1.87, -2.929], [0.0, 0.0, -2.296], [4.858, 2.805, -2.296], [0.0, 5.61, -2.296], [1.619, 2.805, -2.296], [0.0, 0.0, -0.316], [4.858, 2.805, -0.316], [0.0, 5.61, -0.316], [1.619, 2.805, -0.316], [1.619, 4.675, 0.316], [3.239, 1.87, 0.316], [-1.619, 4.675, 0.316], [0.0, 1.87, 0.316], [1.619, 4.675, 2.296], [3.239, 1.87, 2.296], [-1.619, 4.675, 2.296], [0.0, 1.87, 2.296], [0.0, 0.0, 2.929], [4.858, 2.805, 2.929], [0.0, 5.61, 2.929], [1.619, 2.805, 2.929], [0.014, -0.018, 4.937], [4.846, 2.797, 4.918], [-0.017, 5.647, 4.93], [1.621, 2.802, 4.893], [1.59, 4.678, 5.465], [3.223, 1.883, 5.72], [-1.593, 4.661, 5.539], [0.003, 1.87, 5.469], [-0.017, -0.018, 7.883], [1.653, 4.572, 7.464], [-1.639, 4.551, 7.602], [0.026, 1.861, 7.504], [1.902, 2.602, 7.738], [0.025, 5.246, 8.294], [-1.884, 2.518, 7.787], [4.045, 1.172, 9.246], [2.263, 2.825, 9.858], [0.159, 4.242, 10.102], [3.426, 1.806, 10.607], [4.48, 3.03, 11.002], [5.85, -0.257, 10.809], [1.65, 3.995, 10.846], [-0.798, 3.987, 11.504], [0.09, 0.552, 12.12], [2.425, 0.533, 12.48], [0.933, 3.014, 12.848], [3.4, 4.394, 13.749], [5.004, 1.595, 13.634], [1.003, 5.023, 14.27], [2.682, 2.108, 14.401], [1.845, -0.235, 15.076], [0.16, 2.529, 15.168], [4.303, 3.009, 16.041], [5.865, 0.251, 16.052], [1.841, 1.622, 16.764], [0.236, 4.435, 16.755], [2.596, 3.928, 17.549], [4.194, 1.116, 17.574], [-1.367, 3.526, 18.344], [0.254, 0.687, 18.358], [2.6, 0.197, 19.212], [1.026, 3.01, 19.217], [3.443, 4.404, 19.896], [5.046, 1.611, 19.847]]}, "structure_relaxed_in_r2scan": {"lattice_angstrom": [[6.478, 0.0, 0.0], [-3.239, 5.61, 0.0], [-1.841, 1.34, 35.909]], "species": ["Si", "Si", "Si", "Si", "Pd", "Pd", "Pd", "Pd", "Si", "Si", "O", "O", "O", "O", "Zn", "Zn", "Zn", "O", "O", "O", "O", "Zn", "Zn", "Zn", "Zn", "O", "O", "O", "O", "Zn", "Zn", "Zn", "Zn", "O", "O", "O", "O", "Zn", "Zn", "Zn", "Zn", "O", "O", "O", "O", "Zn", "Zn", "Zn", "Zn", "O", "O", "O", "O", "Zn", "Zn", "Zn", "Zn", "O", "O", "O", "O", "Zn", "Zn", "Zn", "Zn", "Zn", "O", "O", "O", "Zn", "Zn", "Zn", "O", "O", "O", "Si", "O", "O", "Si", "Si", "Si", "Pd", "Pd", "Pd", "Pd", "Si", "Si", "Si", "Si", "Pd", "Pd", "Pd", "Pd", "Si", "Si", "Si", "Si", "Pd", "Pd", "Pd", "Pd"], "cartesian_positions_angstrom": [[2.887, 3.609, -15.138], [4.596, 0.666, -15.113], [0.273, 3.896, -14.162], [1.975, 1.132, -14.41], [-0.263, 1.556, -13.598], [-2.042, 4.597, -13.647], [3.638, 0.405, -12.931], [2.159, 2.932, -12.921], [4.551, 2.641, -12.349], [1.636, 4.681, -9.892], [4.879, 2.837, -10.658], [0.264, 5.439, -10.369], [1.612, 3.117, -10.382], [2.995, 5.468, -10.346], [-1.623, 4.748, -10.172], [0.053, 1.837, -10.212], [3.169, 1.825, -10.185], [-1.615, 4.676, -8.165], [0.0, 1.875, -8.188], [3.239, 1.868, -8.189], [1.622, 4.671, -8.212], [3.295, 5.649, -7.502], [1.618, 2.739, -7.5], [-0.049, 5.64, -7.494], [-1.617, 2.804, -7.536], [-0.001, -0.001, -5.551], [4.86, 2.804, -5.559], [0.007, 5.608, -5.547], [1.622, 2.807, -5.552], [1.623, 4.674, -4.893], [3.247, 1.874, -4.896], [-1.618, 4.667, -4.898], [-0.005, 1.874, -4.897], [1.619, 4.675, -2.929], [3.239, 1.87, -2.929], [-1.619, 4.675, -2.929], [0.0, 1.87, -2.929], [0.0, 0.0, -2.296], [4.858, 2.805, -2.296], [0.0, 5.61, -2.296], [1.619, 2.805, -2.296], [0.0, 0.0, -0.316], [4.858, 2.805, -0.316], [0.0, 5.61, -0.316], [1.619, 2.805, -0.316], [1.619, 4.675, 0.316], [3.239, 1.87, 0.316], [-1.619, 4.675, 0.316], [0.0, 1.87, 0.316], [1.619, 4.675, 2.296], [3.239, 1.87, 2.296], [-1.619, 4.675, 2.296], [0.0, 1.87, 2.296], [0.0, 0.0, 2.929], [4.858, 2.805, 2.929], [0.0, 5.61, 2.929], [1.619, 2.805, 2.929], [0.014, -0.009, 4.924], [4.852, 2.807, 4.912], [-0.022, 5.658, 4.927], [1.622, 2.81, 4.886], [1.593, 4.689, 5.477], [3.223, 1.898, 5.723], [-1.603, 4.672, 5.564], [0.007, 1.875, 5.492], [-0.047, -0.008, 7.988], [1.649, 4.576, 7.463], [-1.662, 4.569, 7.621], [0.031, 1.862, 7.523], [1.901, 2.617, 7.761], [0.014, 5.236, 8.316], [-1.87, 2.537, 7.817], [4.084, 1.153, 9.225], [2.291, 2.78, 9.845], [0.22, 4.218, 10.059], [3.486, 1.8, 10.606], [4.52, 3.075, 10.895], [5.911, -0.28, 10.711], [1.7, 3.972, 10.831], [-0.742, 3.989, 11.466], [0.11, 0.541, 12.048], [2.437, 0.522, 12.466], [0.957, 3.011, 12.856], [3.391, 4.376, 13.683], [4.993, 1.608, 13.514], [1.021, 5.05, 14.195], [2.698, 2.11, 14.348], [1.77, -0.244, 15.074], [0.084, 2.53, 15.115], [4.277, 2.982, 16.028], [5.827, 0.25, 16.021], [1.789, 1.666, 16.694], [0.182, 4.44, 16.67], [2.545, 3.93, 17.512], [4.158, 1.089, 17.538], [-1.358, 3.528, 18.334], [0.277, 0.672, 18.356], [2.616, 0.161, 19.168], [1.039, 2.976, 19.232], [3.458, 4.385, 19.871], [5.038, 1.605, 19.816]]}}, {"contact_face": "(010)", "contact_strains_percent": [5.7, 0.5], "area_angstrom2": 36.3, "formula": "O36Pd16Si16Zn36", "electron_barrier_eV": -0.03, "hole_barrier_eV": 2.53, "interface_energy_J_per_m2": 0.65, "rough_electron_barrier_at_the_opposite_face_eV": -0.11, "k_mesh": [6, 4, 1], "largest_force_eV_per_angstrom": 0.075, "relaxation_settled": true, "thickest_mixed_layer_angstrom": 1.8, "contact_atoms": 32, "contact_atoms_over_3.6_angstrom_from_the_semiconductors": 17, "structure_from_the_learned_potential": {"lattice_angstrom": [[0.0, 5.61, 0.0], [-6.478, 0.0, 0.0], [-3.204, 1.288, 37.252]], "species": ["Si", "Si", "Pd", "Pd", "Si", "Si", "Pd", "Pd", "Pd", "Pd", "Si", "Si", "O", "O", "O", "O", "Zn", "Zn", "Zn", "Zn", "O", "O", "O", "O", "Zn", "Zn", "Zn", "Zn", "O", "O", "O", "O", "Zn", "Zn", "Zn", "Zn", "O", "O", "O", "O", "Zn", "Zn", "Zn", "Zn", "O", "O", "O", "O", "Zn", "Zn", "Zn", "Zn", "O", "O", "O", "O", "Zn", "Zn", "Zn", "Zn", "O", "O", "O", "O", "Zn", "Zn", "Zn", "Zn", "Zn", "Zn", "O", "O", "O", "O", "Zn", "Zn", "Zn", "O", "O", "O", "Zn", "Si", "Zn", "O", "Pd", "Zn", "Si", "Pd", "Si", "Si", "Pd", "Pd", "Pd", "Pd", "Si", "Si", "Si", "Pd", "Pd", "Si", "Pd", "Si", "Si", "Pd"], "cartesian_positions_angstrom": [[-4.435, 2.649, -15.84], [-0.399, 5.478, -15.848], [-2.821, 0.791, -15.837], [-2.034, 3.599, -15.827], [-1.168, 1.777, -14.187], [-3.673, 4.586, -14.181], [-6.009, 3.659, -14.166], [-5.308, 0.855, -14.133], [-2.764, 0.726, -12.799], [-2.07, 3.53, -12.803], [-4.364, 2.593, -12.619], [-0.476, 5.396, -12.618], [-4.828, 2.793, -10.969], [-0.023, 5.594, -10.965], [-1.559, 2.846, -10.6], [-3.291, 0.042, -10.596], [-6.458, 1.877, -10.177], [-4.871, 4.682, -10.176], [-3.13, 1.872, -10.057], [-1.72, 4.677, -10.057], [-6.439, 1.851, -8.22], [-4.892, 4.656, -8.218], [-3.242, 1.893, -8.113], [-1.612, 4.697, -8.112], [-3.272, 5.608, -7.519], [-1.583, 2.802, -7.518], [-6.468, 0.008, -7.49], [-4.865, 2.813, -7.49], [-3.248, -0.001, -5.554], [-4.86, 2.81, -5.54], [0.002, 0.005, -5.54], [-1.61, 2.804, -5.554], [-4.859, 4.677, -4.889], [0.0, 1.872, -4.889], [-1.626, 4.674, -4.904], [-3.233, 1.869, -4.903], [-4.858, 4.675, -2.929], [0.0, 1.87, -2.929], [-1.619, 4.675, -2.929], [-3.239, 1.87, -2.929], [-3.239, 0.0, -2.296], [-4.858, 2.805, -2.296], [0.0, 0.0, -2.296], [-1.619, 2.805, -2.296], [-3.239, 0.0, -0.316], [-4.858, 2.805, -0.316], [0.0, 0.0, -0.316], [-1.619, 2.805, -0.316], [-4.858, 4.675, 0.316], [0.0, 1.87, 0.316], [-1.619, 4.675, 0.316], [-3.239, 1.87, 0.316], [-4.858, 4.675, 2.296], [0.0, 1.87, 2.296], [-1.619, 4.675, 2.296], [-3.239, 1.87, 2.296], [-3.239, 0.0, 2.929], [-4.858, 2.805, 2.929], [0.0, 0.0, 2.929], [-1.619, 2.805, 2.929], [-3.237, 0.016, 4.933], [-4.823, 2.784, 4.958], [-0.028, -0.005, 4.943], [-1.626, 2.805, 4.936], [-4.858, 4.679, 5.428], [-0.003, 1.88, 5.455], [-1.653, 4.66, 5.522], [-3.202, 1.852, 5.569], [-0.046, 5.621, 7.859], [-4.804, 2.807, 7.89], [-6.444, 1.88, 7.492], [-1.676, 4.671, 7.548], [-3.153, 1.856, 7.659], [-4.895, 4.678, 7.444], [-1.528, 2.827, 8.228], [-3.289, -0.038, 8.223], [-5.693, 4.579, 10.357], [-0.742, 3.23, 10.064], [-3.764, 4.926, 10.009], [-5.93, 0.877, 10.842], [-2.532, 3.939, 11.129], [-0.347, 2.169, 11.382], [-3.896, 0.762, 11.499], [-5.592, 3.219, 11.922], [-2.278, 2.161, 12.847], [-0.615, 0.358, 13.525], [-4.57, 3.215, 13.306], [-2.931, 4.927, 13.443], [-3.653, 1.167, 14.79], [-1.235, 3.775, 14.748], [-5.285, 4.88, 14.998], [-5.983, 2.121, 15.053], [-2.017, 2.135, 16.55], [-2.74, 4.937, 16.45], [-0.4, 0.269, 16.539], [-4.351, 3.092, 16.56], [-3.602, 1.111, 18.149], [-5.219, 4.89, 18.12], [-6.005, 2.092, 18.135], [-1.181, 3.961, 18.141], [-1.997, 2.133, 19.758], [-4.412, 3.088, 19.798], [-0.358, 0.275, 19.786], [-2.776, 4.937, 19.832]]}, "structure_relaxed_in_r2scan": {"lattice_angstrom": [[0.0, 5.61, 0.0], [-6.478, 0.0, 0.0], [-3.249, 1.302, 37.26]], "species": ["Si", "Si", "Pd", "Pd", "Si", "Si", "Pd", "Pd", "Pd", "Pd", "Si", "Si", "O", "O", "O", "O", "Zn", "Zn", "Zn", "Zn", "O", "O", "O", "O", "Zn", "Zn", "Zn", "Zn", "O", "O", "O", "O", "Zn", "Zn", "Zn", "Zn", "O", "O", "O", "O", "Zn", "Zn", "Zn", "Zn", "O", "O", "O", "O", "Zn", "Zn", "Zn", "Zn", "O", "O", "O", "O", "Zn", "Zn", "Zn", "Zn", "O", "O", "O", "O", "Zn", "Zn", "Zn", "Zn", "Zn", "Zn", "O", "O", "O", "O", "Zn", "Zn", "Zn", "O", "O", "O", "Zn", "Si", "Zn", "O", "Pd", "Zn", "Si", "Pd", "Si", "Si", "Pd", "Pd", "Pd", "Pd", "Si", "Si", "Si", "Pd", "Pd", "Si", "Pd", "Si", "Si", "Pd"], "cartesian_positions_angstrom": [[-4.441, 2.672, -15.835], [-0.402, 5.467, -15.843], [-2.802, 0.803, -15.848], [-2.037, 3.602, -15.874], [-1.16, 1.826, -14.206], [-3.691, 4.618, -14.22], [-6.014, 3.678, -14.128], [-5.319, 0.864, -14.135], [-2.732, 0.736, -12.832], [-2.127, 3.547, -12.827], [-4.374, 2.586, -12.602], [-0.483, 5.398, -12.604], [-4.828, 2.777, -10.946], [-0.035, 5.579, -10.947], [-1.572, 2.844, -10.536], [-3.288, 0.038, -10.542], [-6.469, 1.869, -10.189], [-4.869, 4.673, -10.187], [-3.144, 1.872, -10.037], [-1.717, 4.678, -10.034], [-6.434, 1.838, -8.21], [-4.903, 4.643, -8.209], [-3.247, 1.888, -8.075], [-1.613, 4.694, -8.072], [-3.283, 5.598, -7.531], [-1.577, 2.792, -7.533], [-6.467, 0.003, -7.487], [-4.871, 2.808, -7.488], [-3.251, -0.007, -5.547], [-4.862, 2.805, -5.525], [0.003, 0.0, -5.524], [-1.608, 2.797, -5.548], [-4.858, 4.674, -4.894], [-0.001, 1.869, -4.894], [-1.628, 4.669, -4.915], [-3.231, 1.865, -4.915], [-4.858, 4.675, -2.929], [0.0, 1.87, -2.929], [-1.619, 4.675, -2.929], [-3.239, 1.87, -2.929], [-3.239, 0.0, -2.296], [-4.858, 2.805, -2.296], [0.0, 0.0, -2.296], [-1.619, 2.805, -2.296], [-3.239, 0.0, -0.316], [-4.858, 2.805, -0.316], [0.0, 0.0, -0.316], [-1.619, 2.805, -0.316], [-4.858, 4.675, 0.316], [0.0, 1.87, 0.316], [-1.619, 4.675, 0.316], [-3.239, 1.87, 0.316], [-4.858, 4.675, 2.296], [0.0, 1.87, 2.296], [-1.619, 4.675, 2.296], [-3.239, 1.87, 2.296], [-3.239, 0.0, 2.929], [-4.858, 2.805, 2.929], [0.0, 0.0, 2.929], [-1.619, 2.805, 2.929], [-3.191, -0.004, 4.889], [-4.819, 2.736, 4.924], [-0.007, -0.052, 4.888], [-1.605, 2.768, 4.911], [-4.824, 4.663, 5.429], [0.002, 1.811, 5.504], [-1.618, 4.629, 5.572], [-3.182, 1.823, 5.599], [0.025, 5.469, 8.203], [-4.838, 2.772, 7.816], [-6.434, 1.754, 7.494], [-1.635, 4.582, 7.533], [-3.164, 1.808, 7.648], [-4.768, 4.624, 7.366], [-1.49, 2.743, 8.241], [-3.233, -0.098, 8.252], [-5.655, 4.851, 10.311], [-1.12, 2.739, 10.212], [-3.566, 5.156, 10.178], [-5.902, 0.863, 11.552], [-2.46, 3.943, 11.2], [-0.388, 2.221, 11.594], [-3.764, 0.854, 11.656], [-5.634, 3.379, 11.892], [-2.29, 2.265, 13.154], [-0.552, 0.37, 13.381], [-4.632, 3.35, 13.299], [-2.915, 4.978, 13.515], [-3.78, 1.199, 14.801], [-1.194, 3.961, 14.841], [-5.333, 4.943, 15.039], [-6.046, 2.181, 15.051], [-2.113, 2.215, 16.403], [-2.799, 5.018, 16.518], [-0.469, 0.342, 16.542], [-4.429, 3.17, 16.598], [-3.616, 1.15, 18.119], [-5.312, 4.943, 18.16], [-6.055, 2.127, 18.148], [-1.251, 3.935, 18.109], [-2.081, 2.187, 19.789], [-4.46, 3.148, 19.796], [-0.406, 0.364, 19.805], [-2.781, 4.98, 19.775]]}}], "notes_on_the_results": {"notes": ["in cell 1 the two interfaces together hold much more O than the semiconductor's formula gives, as the search could add and remove atoms; a real contact with less O to draw on could have another barrier", "at electron barriers under 0.37 eV the Fermi level is inside r²SCAN's own conduction band, whose electrons may hold the barrier up", "in 1 of its 2 cells the two crystals have mixed, so the interface isn't abrupt: the barrier there is that of the mixed layer found, and not of the contact's own crystal and face, and the interface energy includes the heat of that reaction, as far as this thin cell and short search let it go", "the search could add or remove atoms at the chemical potentials given, as if from a reservoir, and the interface energy includes what that gained; had the two crystals been their only source, with pure elements left over, the same cells would give 0.61 J/m², or less if those elements reacted in turn"]}, "run_times": ["structure search with the learned potential PET-MAD, 2 runs (101 to 104 atoms): 368 to 550 s each on 16 vCPUs (AMD EPYC, Intel Xeon).", "r²SCAN relaxation in our DFT code, 2 runs (101 to 104 atoms): 59 to 79 s each on 16 vCPUs (AMD EPYC).", "r²SCAN single point in our DFT code (101 atoms): 335 s on 16 vCPUs (AMD EPYC).", "r²SCAN single point in our DFT code (104 atoms): 128 s on 16 vCPUs (AMD EPYC)."]}